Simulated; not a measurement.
{"property": "binding energies and charge levels of a defect pair", "host": "zinc-blende ZnSe", "formula": "ZnSe", "space_group": "F-43m", "defect": "Cl on a site of Se next to an interstitial H", "symbol": "Cl_Se–H_i", "method": "The defects' values and the gaps are calculated by DFT, and not measured. The main ones are the hybrid HSE06's, with r²SCAN's beside them where those were obtained. The program is the DFT code, a plane-wave PAW code, at 420 eV, with one mean-value k-point in each supercell. In every functional the cell is held at r²SCAN's lattice, and the host's sites and the distances between them are r²SCAN's. At each charge r²SCAN relaxed many starts in the small cell (sites, bonds made or broken, spins and random moves), and the best of those in the main cell. HSE06 then relaxed the best few at the charges that might be stable, with further starts where a carrier might settle on one atom. Charged cells have Kumagai and Oba's correction (Phys. Rev. B 89, 195205), by our own code, with the static permittivity. Band edges are the perfect crystal's in the same functional, a hybrid's from a coarse mesh plus r²SCAN's change to a fine one, and they aren't shifted to the measured gap. As a check of the size, r²SCAN's lowest structures were relaxed again in the large cell. There is no spin–orbit coupling, dispersion term or vibrational energy. Each run's spin is collinear and fixed. Open shells with no net spin were tried only on dangling bonds in a covalent crystal, or where some moments had turned over by themselves. Holes on separate anions were mostly tried only with parallel spins, so their net spin is undecided.", "known_error": "Against 60 measured levels of pairs, most of them in Si and none a deep one in an oxide, this method's HSE06 missed by 0.09 eV on average and by at most 0.42, so close levels or spins may be in the wrong order, and 14 of the 60 came out metastable or at or beyond a band's edge. Against 18 measured binding energies HSE06 missed by 0.21 eV on average and by at most 0.74, nearly always binding too strongly. Other functionals' values weren't checked against measurements. Levels in wide-gap oxides and nitrides are probably less sure, since they move with the share of exact exchange. The large cell moved about 95% of r²SCAN's levels and bindings by 0.09 eV or less, though it tends to move a layered host's further. Searching 61 defects again, with three times the random moves, found a lower state in HSE06 for 5 of them, by 0.2 to 0.5 eV, and at 7 of 183 stable charges.", "definitions": "The two parts are nearest neighbours of their kinds of site, and an interstitial lies beside its partner or on an atom beside it. A binding energy is the separate parts' energy less the pair's, so it's positive where they attract. At a fixed charge the parts share it in the cheapest way that their counted states allow, which may leave a hole (h⁺) or an electron (e⁻) to the crystal. At a given Fermi level each has its own stable charge, and electrons come and go at that level. A neutral defect is the lowest of its neutral state and its charged ones with their carriers given to the crystal, at the band's edge or self-trapped. Each charge has the lowest sites, shape and spin that were found for it, so a level may join states on unlike sites. Levels are thermodynamic. Stable charges, structures and unlabelled values are HSE06's. A level at or just beyond an edge is of a localised state, and may lie inside the real gap, above all where HSE06's is too narrow. Another functional's values are for the same charges, from its own valence band, and may lie outside its own gap. They're left out where no such state was obtained in it, or its lowest isn't counted. A state isn't counted if a carrier has over 30% of its weight spread on the far half of the atoms, so shallow, hydrogen-like levels are missing, and such a donor or acceptor shows as charged across the gap. Nor is one in which the host breaks down at an extreme charge, by joining its anions with more holes than the parts bring or by further atoms leaving their sites, though most that have a milder charge's shape do count, as do most pairs with v_O at +2. Such states weren't searched in full. A state's energy is its cell's less the perfect cell's, with its electrons exchanged at the valence band's top and no reservoir for its atoms. Its nearest atoms are in Å from its middle. An atom's moment is the spin in its share of the cell, which can be a neighbour's dangling bond's. A small v is a vacancy.", "notes_with_values_in_HSE06_unless_they_name_another_method": ["Some of these results are doubtful; see the notes after them."], "band_gap_eV": {"HSE06": 2.42, "r2SCAN": 1.87}, "binding_energies": {"at_fixed_charge": [{"reaction": "Cl_Se(+1) + H_i(+1) → Cl_Se–H_i(+2)", "binding_eV": {"HSE06": -0.45, "r2SCAN": -0.46, "r2SCAN_in_the_large_cell": -0.47}}, {"reaction": "Cl_Se(+1) + H_i(-1) → Cl_Se–H_i(0)", "binding_eV": {"HSE06": 1.05, "r2SCAN": 1.05, "r2SCAN_in_the_large_cell": 1.06}}], "by_fermi_level_in_HSE06": [{"fermi_level": "the valence band's top", "reaction": "Cl_Se(+1) + H_i(+1) → Cl_Se–H_i(+2)", "binding_eV": {"HSE06": -0.45}}, {"fermi_level": "mid-gap", "reaction": "Cl_Se(+1) + H_i(+1) + 2 e⁻ → Cl_Se–H_i(0)", "binding_eV": {"HSE06": 0.04}}, {"fermi_level": "the conduction band's bottom", "reaction": "Cl_Se(+1) + H_i(-1) → Cl_Se–H_i(0)", "binding_eV": {"HSE06": 1.05}}], "between_neutral_defects_in_HSE06": {"binding_eV": {"HSE06": 2.27}, "with_their_carriers_in_the_crystal": ["Cl_Se(+1)"]}}, "stable_charges_in_HSE06": [2, 0], "charge_transition_levels": [{"transition": "(+2/0)", "above_valence_band_eV": {"HSE06": 0.96, "r2SCAN": 0.55, "r2SCAN_in_the_large_cell": 0.54}, "below_conduction_band_in_HSE06_eV": 1.45}], "levels_of_metastable_charges_between": [{"transition": "(+2/+1)", "above_valence_band_eV": {"HSE06": 1.72, "r2SCAN": 1.19}, "below_conduction_band_in_HSE06_eV": 0.7}, {"transition": "(+1/0)", "above_valence_band_eV": {"HSE06": 0.21, "r2SCAN": -0.09}, "below_conduction_band_in_HSE06_eV": 2.21}], "parts_alone": {"Cl_Se": {"stable_charges_in_HSE06": [1], "charge_transition_levels": []}, "H_i": {"stable_charges_in_HSE06": [1, -1], "charge_transition_levels": [{"transition": "(+1/-1)", "above_valence_band_eV": {"HSE06": 1.71, "r2SCAN": 1.3, "r2SCAN_in_the_large_cell": 1.31}, "below_conduction_band_in_HSE06_eV": 0.7}], "levels_of_metastable_charges_between": [{"transition": "(+1/0)", "above_valence_band_eV": {"HSE06": 2.23, "r2SCAN": 1.77, "r2SCAN_in_the_large_cell": 1.77}, "below_conduction_band_in_HSE06_eV": 0.19}, {"transition": "(0/-1)", "above_valence_band_eV": {"HSE06": 1.2, "r2SCAN": 0.84, "r2SCAN_in_the_large_cell": 0.84}, "below_conduction_band_in_HSE06_eV": 1.22}]}}, "states": [{"method": "HSE06", "charge": 2, "stable_for_fermi_levels_eV": [0.0, 0.96], "net_spin_μB": 0, "structure": "One Cl lies on a 4-fold site of Se, with 4 Zn at 2.56 to 2.70 Å and 1 H at 2.81 Å. One H lies between the sites, with 1 Se at 1.47 Å. Those two atoms are 2.81 Å apart. Of the host's other atoms, these have drawn apart: Zn–Se from 2.45 to 3.38 Å.", "energy_eV": {"HSE06": 4373.825}, "of_which_Kumagai_Oba_correction_eV": 0.439, "nearest_atoms": ["Cl 0.91 0.55 -0.92", "H -0.91 -0.55 0.92", "Se -1.74 0.34 1.74", "Zn -0.51 2.13 0.51", "Zn 2.43 2.04 -2.43", "Zn -0.41 -1.00 3.52", "Zn -3.52 -1.00 0.40", "Zn 2.45 -1.03 0.64", "Zn -0.65 -1.03 -2.46", "Se 0.91 -2.35 1.94", "Se -1.95 -2.35 -0.91", "Zn -0.52 -3.79 0.51", "Zn -3.71 2.27 3.70"], "next_state_found": {"method": "HSE06", "higher_by_eV": {"HSE06": 0.03}, "net_spin_μB": 0, "structure": "One H lies between the sites, with 1 Se at 1.47 Å. One Cl lies on a 4-fold site of Se, with 4 Zn at 2.34 to 2.80 Å. Those two atoms are 3.27 Å apart. Of the host's other atoms, these have drawn apart: Se–Zn from 2.45 to 3.62 Å."}}, {"method": "HSE06", "charge": 1, "stable_for_fermi_levels_eV": null, "net_spin_μB": 1, "structure": "One Cl lies on a 4-fold site of Se, with 4 Zn at 2.53 to 3.15 Å. One H lies between the sites, with 1 Zn at 1.94 Å. Those two atoms are 5.09 Å apart. Its largest moments, in μB, are 0.57 on H.", "energy_eV": {"HSE06": 4375.544}, "of_which_Kumagai_Oba_correction_eV": 0.103}, {"method": "HSE06", "charge": 0, "stable_for_fermi_levels_eV": [0.96, 2.42], "net_spin_μB": 0, "structure": "One Cl lies 0.71 Å from a 4-fold site of Se, with 4 Zn at 2.37 to 2.94 Å and 1 H at 2.61 Å. One H lies between the sites, with 2 Zn at 1.69 to 1.71 Å. Those two atoms are 2.61 Å apart.", "energy_eV": {"HSE06": 4375.754}, "of_which_Kumagai_Oba_correction_eV": 0, "nearest_atoms": ["Cl -0.01 0.00 -1.31", "H 0.01 0.00 1.31", "Zn 1.19 -1.19 1.10", "Zn -1.20 1.19 1.09", "Zn 1.53 1.53 -2.27", "Zn -1.53 -1.53 -2.27", "Se 0.05 2.90 2.31", "Se -2.90 -0.06 2.31", "Se 2.92 0.04 2.31", "Se -0.05 -2.92 2.31", "Zn 1.46 1.45 3.69", "Zn -1.45 -1.46 3.69"], "next_state_found": {"method": "HSE06", "higher_by_eV": {"HSE06": 0.28}, "net_spin_μB": 0, "structure": "One H lies between the sites, with 2 Zn at 1.65 to 1.90 Å. One Cl lies on a 4-fold site of Se, with 3 Zn at 2.49 Å. Those two atoms are 5.26 Å apart. Of the host's other atoms, these have drawn together: Zn–Zn from 4.01 to 2.92 Å."}}], "search": {"charges_tried": [-2, -1, 0, 1, 2, 3, 4], "r2SCAN_relaxations_in_the_small_cell": 344, "r2SCAN_relaxations_in_the_main_cell": 37, "HSE06_relaxations": 9}, "host_crystal": {"lattice": "relaxed in r²SCAN", "primitive_cell_Å": ["2.8330 -2.8330 0.0000", "-2.8330 0.0000 -2.8330", "2.8330 2.8330 0.0000"], "atoms_Å": ["Zn 0.0000 0.0000 0.0000", "Se 1.4165 -1.4165 -1.4165"], "static_permittivity_in_r2SCAN_xx_yy_zz": [9.5, 9.5, 9.5], "supercells": {"small": {"atoms": 64, "nearest_image_Å": 11.3}, "main": {"atoms": 216, "nearest_image_Å": 17.0, "matrix": [[-3, 0, 3], [-3, 0, -3], [-3, -6, -3]], "k_point": [0.23, -0.23, -0.25]}, "large": {"atoms": 440, "nearest_image_Å": 23.7}}}, "notes_on_the_results": {"notes_with_values_in_HSE06_unless_they_name_another_method": ["Cl_Se–H_i(+2) was, in r²SCAN, 0.18 eV lower with its parts further apart, which isn't counted."]}, "run_times": ["search of many r²SCAN relaxations, four at a time, in the small cell, 11 runs (64 to 65 atoms): 976 to 2,674 s each on 16 vCPUs (AMD EPYC).", "r²SCAN relaxation, in the main cell: 73 s on 32 vCPUs (AMD EPYC).", "r²SCAN relaxation, in the main cell, 37 runs: 7 to 33 s each on one H100.", "HSE06 band edges, in the primitive cell (2 atoms): 11 s on 32 vCPUs (AMD EPYC).", "r²SCAN band edges, in the primitive cell, 2 runs (2 atoms): 5 to 31 s each on 32 vCPUs (AMD EPYC).", "HSE06 relaxation, in the main cell, 10 runs: 16 to 51 s each on one H100.", "r²SCAN relaxation, in the large cell, 3 runs: 13 to 21 s each on one H100."]}